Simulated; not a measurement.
{"formula": "C2H4Cl2", "space_group": "Pnma", "property": "effective masses", "method": {"name": "r²SCAN+rVV10 without spin–orbit coupling or phonons, as the bare bands' conductivity masses, averaged over each edge's carriers at 300 K", "program": "The DFT code and BoltzTraP2 26.3.1"}, "notes": ["A carrier's mass is the harmonic mean over directions.", "The distance to the next band is the least at one k-point, among the states within 0.1 eV of the edge.", "The remaining notes are on the crystal's structure and ground state.", "In a crystal of molecules, the gap in r²SCAN+rVV10 was typically 35 to 45% narrower than by G₀W₀ in our tests."], "caution": "Some of these results are doubtful; see the notes after them.", "structure": {"cell": {"a": 7.489, "b": 9.211, "c": 5.754}, "sites": [["C", "4c", 0.0659, 0.25, 0.0924], ["C", "4c", 0.1769, 0.25, 0.8754], ["H", "4c", 0.3189, 0.25, 0.9185], ["H", "4c", 0.4226, 0.25, 0.4393], ["H", "8d", 0.1457, 0.1535, 0.7732], ["Cl", "8d", 0.1099, 0.0915, 0.2649]], "relaxed_in": "r²SCAN+rVV10", "starting_structure": "a measured one from the Crystallography Open Database"}, "values": {"electron_mass_mₑ": 2.7, "electron_masses_by_direction_mₑ": {"along b": 1.4, "along a": 3.2, "along c": 9.7}, "electron_density_of_states_mass_mₑ": 3.3, "effective_density_of_conduction_states_at_300_K_per_cm3": 1.5e+20, "conduction_bottom_at": "Γ", "distance_to_the_next_conduction_band_eV": 0.07, "hole_mass_mₑ": 4.2, "hole_masses_by_direction_mₑ": {"along a": 2.6, "along b": 4.1, "along c": 11}, "hole_density_of_states_mass_mₑ": 5.6, "effective_density_of_valence_states_at_300_K_per_cm3": 3.3e+20, "valence_top_at": "Γ", "distance_to_the_next_valence_band_eV": 0.03}, "ground_state": {"method": "r²SCAN+rVV10", "program": "dft", "energy_above_hull_meV_per_atom": 91, "magnetic_order": "none"}, "notes_on_the_results": {"notes": ["The remaining notes are on the crystal's structure and ground state.", "Its volume ends 6% smaller than in the measured structure from which it began. The calculation leaves out thermal and zero-point expansion."], "on_the_method": {"known_error": "We have no test on crystals of molecules or on bands as narrow as its holes', whose masses depend strongly on the functional, and whose real carriers often hop as small polarons."}}, "run_times": {"this_property": ["r²SCAN+rVV10 single point with band energies, 5 runs (32 atoms, 24 k-points): from 8 s (bands at 36 k-points) to 20 s (bands at 320 k-points) on 16 vCPUs (AMD EPYC), summing to 76 s.", "r²SCAN+rVV10 single point with band energies (32 atoms, 24 k-points, bands at 1 k-point): 12 s on 4 vCPUs (AMD EPYC).", "BoltzTraP2, band interpolation and Boltzmann transport (32 atoms, 12 bands, 452 irreducible k-points): 6 s on 4 vCPUs (AMD EPYC).", "Together these used 21 vCPU-minutes."]}}